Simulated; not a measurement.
{"formula": "PdSBrCl", "space_group": "P-1", "property": "relaxed structure and formation energy", "method": {"name": "r²SCAN+rVV10", "program": "dft", "known_error": "On crystals of molecules or chains in our tests, it missed measured formation enthalpies by 0.07 eV per atom and volumes by 3% on average. Its competing phases and elements may have used any of our builds. Put on one zero, their energies agreed within 0.13 meV per atom in nine of ten, but about one magnetic run in fifty ended in another state."}, "notes": ["The hull is built from a list of measured and predicted phases of these elements, in the same method. Most of those were relaxed by a learned potential and then loosely by DFT, which in a few left the potential's cell as it was.", "In our tests the cohesive energies of 22 transition metals missed by 0.4 eV per atom on average, and a compound carries its elements' errors in proportion.", "Our list of phases has no other structure of this formula, so none was compared.", "In our tests on compounds of Rh, Ir, Pd, Pt or Au with oxygen or a halogen, the gap in r²SCAN+rVV10 was typically 30 to 50% narrower than HSE06's, which may itself be too wide."], "values": {"formation_energy_eV_per_atom": -0.421, "energy_above_hull_meV_per_atom": 18, "cohesive_energy_eV_per_atom": 3.0, "band_gap_eV": 1.41, "gap_is_direct": false, "least_direct_gap_eV": 1.53, "density_g_per_cm3": 4.49, "volume_Å3_per_atom": 23.49, "magnetic_order": "none", "dimensions_of_bonding": 1, "is_polar": false, "nearest_neighbours_Å": {"S–Br": 2.22, "Pd–S": 2.27, "Pd–Cl": 2.4}, "neighbours": {"Pd": "3 S (2 at 2.27 and 1 at 3.10 Å) and 2 Cl at 2.40 Å [PdS₂Cl₂ square, angles 83 to 97°]", "S": "1 Br at 2.22 Å and 3 Pd (2 at 2.27 and 1 at 3.10 Å)", "Br": "1 S at 2.22 Å", "Cl": "2 Pd at 2.40 Å (94° apart)"}, "shortest_distances_of_other_pairs_Å": {"Pd–Pd": 3.41}, "lowest_mixture_of_other_formulas": [{"formula": "PdSCl", "space_group": "C2/m", "share_of_atoms": 0.5, "formation_energy_eV_per_atom": -0.555, "structure_is_from": "Alexandria"}, {"formula": "PdBr3", "space_group": "C2/c", "share_of_atoms": 0.333, "formation_energy_eV_per_atom": -0.351, "structure_is_by_analogy": true}, {"formula": "S2Cl2", "space_group": "Fdd2", "share_of_atoms": 0.167, "formation_energy_eV_per_atom": -0.269, "structure_is_from": "the Materials Project"}], "energy_above_that_mixture_meV_per_atom": 18}, "structure": {"cell": {"a": 4.02, "b": 6.502, "c": 7.931, "alpha": 69.07, "beta": 78.87, "gamma": 78.23}, "sites": [["Pd", "2i", 0.2545, 0.2556, 0.0001], ["S", "2i", 0.1284, 0.4849, 0.1701], ["Br", "2i", 0.1708, 0.7034, 0.5742], ["Cl", "2i", 0.3878, 0.0368, 0.802]], "relaxed_in": "r²SCAN+rVV10", "before_relaxation": {"source": "a calculated one, made by putting other elements into a structure from the Materials Project or the Crystallography Open Database and relaxing it with the learned potential PET-OMat", "space_group": "P-1", "cell": {"a": 4.583, "b": 6.786, "c": 9.043, "alpha": 69.03, "beta": 75.9, "gamma": 72.21}, "sites": [["Pd", "2i", 0.2481, 0.2525, 0.0003], ["S", "2i", 0.111, 0.4888, 0.1445], ["Br", "2i", 0.151, 0.6703, 0.6215], ["Cl", "2i", 0.4088, 0.0273, 0.8286]]}}, "notes_on_the_results": {"notes": ["DFT reaches this structure both by itself and after a learned potential has taken the relaxation's first steps. No distortion of lower symmetry was looked for, except any that an order of spins or orbitals brings, so the crystal may be unstable against one.", "The strongest bonds, judged by their lengths, form chains, and the shortest contact between those is Pd–S at 3.10 Å.", "The formation energy is relative to fcc Pd (ferromagnetic in r²SCAN+rVV10, unlike the real metal; the moments lower that metal by about 10 meV per Pd atom), orthorhombic S₈, solid Br₂ and Cl₂ molecules.", "No moments survive from a start with parallel spins.", "The band gap is indirect, from the zone-boundary point k = (0.5, 0.5, 0.5) to a point near k = (−0.43, 0.11, 0.1). The least direct gap lies at a point near k = (0.17, −0.31, 0.17). Here k is in the reciprocal axes of the conventional cell."]}, "run_times": {"relaxation_and_ground_state": ["r²SCAN+rVV10 single point, 2 runs (8 atoms, spin-polarised): 15 s (40 k-points) and 16 s (60 k-points) on 4 vCPUs (Intel Xeon).", "r²SCAN+rVV10 relaxation, 5 runs (8 atoms): from 6 s (36 k-points, 5 steps) to 11 s (216 k-points, 4 steps) on 16 vCPUs, summing to 43 s.", "r²SCAN+rVV10 single point with band energies, 2 runs (8 atoms, 60 k-points): 5 s (bands at 201 k-points) and 6 s (bands at 76 k-points) on 16 vCPUs.", "r²SCAN+rVV10 single point with band energies, 2 runs (8 atoms, 60 k-points): 10 s (bands at 15 k-points) and 13 s (bands at 45 k-points) on 4 vCPUs (Intel Xeon).", "Together these used 18 vCPU-minutes."]}}